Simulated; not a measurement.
{"formula": "Sr5Nb4O15", "space_group": "P-3m1", "property": "phonon spectrum", "method": {"name": "harmonic phonons by finite displacements in r²SCAN", "program": "Our DFT code for the forces and phonopy 4.13 for the interpolation, with our own scripts for the force constants and sums", "known_error": "In our tests of r²SCAN, 11 of 136 crystals with a measured structure had an imaginary mode, and in 7 crystals whose lowest mode was at 20i to 73i cm⁻¹, VASP's lay within 9 cm⁻¹ of it."}, "notes": ["The force constants are from frozen waves at 4 distinct wavevectors, on a superlattice that is at least 11 Å across.", "The LO–TO splitting is from Born charges and ε∞ found by perturbation theory in our DFT code with r²SCAN.", "The optical frequencies at Γ are without the shift of the longitudinal modes.", "The zone's boundary is listed only where a wave doubles the cell.", "The dispersion's lines are in the reciprocal axes of the conventional cell, and run from Γ up to the wave that doubles the primitive cell. A point with * is interpolated, which is least sure for the lowest branches, and can make a real mode imaginary. At ζ = 0 the longitudinal modes have their shift for that direction.", "A negative frequency is an imaginary one.", "The remaining notes are on the crystal's structure and ground state.", "In a wide-gap oxide of Ti, V, Nb, Ta, Mo or W, the gap in r²SCAN is typically 0 to 15% below the measured edge of absorption, by our tests."], "caution": "Some of these results are doubtful; see the notes after them.", "values": {"has_imaginary_modes": true, "most_imaginary_frequency_cm-1": -136, "most_imaginary_at": "A", "highest_frequency_cm-1": 877, "optical_frequencies_at_gamma_cm-1": [-118, -106, -88, -88, 49, 49, 82, 82, 84, 84, 106, 106, 108, 111, 111, 113, 114, 116, 116, 122, 134, 141, 145, 145, 162, 162, 178, 184, 212, 212, 227, 237, 241, 241, 246, 246, 262, 262, 300, 302, 302, 307, 323, 323, 361, 361, 386, 386, 420, 420, 420, 423, 430, 445, 545, 545, 588, 588, 590, 590, 631, 692, 692, 702, 702, 815, 847, 871, 876], "highest_longitudinal_frequency_at_gamma_cm-1": 877, "frequencies_at_zone_boundary_cm-1": {"A": [-136, -83, -83, -57, 29, 29, 45, 45, 70, 70, 73, 86, 86, 90, 94, 105, 105, 114, 114, 114, 114, 114, 127, 134, 136, 148, 148, 156, 156, 183, 195, 217, 217, 226, 240, 240, 248, 248, 248, 248, 250, 304, 317, 317, 333, 333, 340, 340, 392, 392, 403, 420, 420, 420, 430, 437, 446, 545, 545, 587, 587, 590, 590, 692, 692, 702, 702, 780, 818, 846, 875, 875], "M": [-85, 34, 64, 78, 80, 88, 92, 96, 99, 100, 103, 103, 106, 106, 109, 111, 114, 123, 124, 128, 150, 154, 159, 164, 171, 172, 179, 185, 194, 199, 209, 214, 227, 247, 254, 256, 260, 263, 277, 280, 290, 293, 312, 322, 332, 333, 339, 342, 352, 362, 395, 396, 403, 406, 435, 443, 459, 513, 532, 542, 587, 592, 639, 648, 694, 707, 777, 805, 826, 835, 856, 858], "L": [-85, 46, 65, 74, 75, 84, 93, 96, 97, 101, 103, 104, 106, 110, 112, 114, 118, 125, 127, 134, 138, 142, 159, 160, 165, 169, 194, 195, 199, 200, 207, 212, 219, 231, 243, 267, 272, 275, 276, 283, 290, 296, 305, 308, 324, 332, 338, 355, 359, 361, 392, 396, 405, 407, 438, 442, 458, 515, 533, 537, 585, 593, 636, 650, 694, 707, 776, 813, 816, 836, 857, 857]}, "dispersion_cm-1": {"(ζ, 0, 0)": {"ζ = 0": [-118, -106, -88, -86, 0, 0, 0, 49, 76, 82, 84, 84, 99, 106, 108, 111, 111, 113, 114, 116, 116, 122, 134, 138, 141, 145, 159, 162, 162, 178, 184, 212, 227, 237, 237, 241, 246, 246, 262, 262, 300, 302, 302, 307, 323, 323, 360, 361, 386, 386, 394, 420, 421, 421, 423, 430, 445, 545, 560, 588, 590, 590, 631, 657, 692, 692, 702, 815, 816, 847, 871, 876], "ζ = 1/4*": [-107, -50, 44, 52, 66, 68, 75, 76, 86, 94, 95, 100, 105, 107, 108, 110, 112, 112, 119, 119, 132, 137, 137, 153, 155, 162, 170, 171, 181, 189, 195, 215, 220, 240, 242, 245, 257, 261, 264, 274, 288, 292, 303, 312, 317, 319, 353, 355, 371, 374, 394, 412, 412, 414, 432, 439, 449, 535, 539, 557, 585, 592, 643, 653, 693, 705, 737, 811, 819, 841, 866, 870], "ζ = 1/2": [-85, 34, 64, 78, 80, 88, 92, 96, 99, 100, 103, 103, 106, 106, 109, 111, 114, 123, 124, 128, 150, 154, 159, 164, 171, 172, 179, 185, 194, 199, 209, 214, 227, 247, 254, 256, 260, 263, 277, 280, 290, 293, 312, 322, 332, 333, 339, 342, 352, 362, 395, 396, 403, 406, 435, 443, 459, 513, 532, 542, 587, 592, 639, 648, 694, 707, 777, 805, 826, 835, 856, 858]}, "(ζ, ζ, 0)": {"ζ = 0": [-118, -106, -88, -86, 0, 0, 0, 49, 76, 82, 84, 84, 99, 106, 108, 111, 111, 113, 114, 116, 116, 122, 134, 138, 141, 145, 159, 162, 162, 178, 184, 212, 227, 237, 237, 241, 246, 246, 262, 262, 300, 302, 302, 307, 323, 323, 360, 361, 386, 386, 394, 420, 421, 421, 423, 430, 445, 545, 560, 588, 590, 590, 631, 657, 692, 692, 702, 815, 816, 847, 871, 876], "ζ = 1/3*": [46, 72, 82, 82, 84, 84, 94, 94, 98, 101, 103, 103, 110, 110, 112, 119, 123, 123, 139, 139, 141, 153, 163, 163, 176, 180, 185, 185, 195, 202, 202, 233, 239, 239, 244, 244, 269, 269, 283, 290, 293, 293, 311, 311, 326, 339, 350, 350, 351, 357, 357, 397, 397, 405, 438, 438, 463, 527, 527, 538, 588, 588, 641, 651, 696, 696, 801, 801, 823, 823, 850, 854], "ζ = 1/2": [-85, 34, 64, 78, 80, 88, 92, 96, 99, 100, 103, 103, 106, 106, 109, 111, 114, 123, 124, 128, 150, 154, 159, 164, 171, 172, 179, 185, 194, 199, 209, 214, 227, 247, 254, 256, 260, 263, 277, 280, 290, 293, 312, 322, 332, 333, 339, 342, 352, 362, 395, 396, 403, 406, 435, 443, 459, 513, 532, 542, 587, 592, 639, 648, 694, 707, 777, 805, 826, 835, 856, 858]}, "(0, 0, ζ)": {"ζ = 0": [-118, -106, -88, -88, 0, 0, 0, 49, 49, 82, 82, 84, 84, 106, 106, 111, 111, 111, 113, 114, 116, 116, 130, 134, 145, 145, 161, 162, 162, 178, 184, 212, 212, 227, 241, 241, 244, 246, 246, 262, 262, 302, 302, 307, 323, 323, 361, 361, 386, 386, 403, 420, 421, 421, 430, 439, 445, 545, 545, 588, 588, 590, 590, 692, 692, 702, 702, 781, 815, 850, 871, 877], "ζ = 1/4*": [-130, -86, -86, -82, 18, 18, 43, 47, 47, 75, 75, 87, 87, 104, 104, 104, 106, 113, 113, 114, 115, 115, 129, 134, 146, 146, 147, 160, 160, 181, 192, 214, 214, 227, 240, 240, 247, 247, 247, 255, 255, 306, 310, 310, 325, 325, 353, 353, 390, 390, 403, 420, 420, 420, 430, 438, 445, 545, 545, 587, 587, 590, 590, 692, 692, 702, 702, 780, 816, 848, 872, 877], "ζ = 1/2": [-136, -83, -83, -57, 29, 29, 45, 45, 70, 70, 73, 86, 86, 90, 94, 105, 105, 114, 114, 114, 114, 114, 127, 134, 136, 148, 148, 156, 156, 183, 195, 217, 217, 226, 240, 240, 248, 248, 248, 248, 250, 304, 317, 317, 333, 333, 340, 340, 392, 392, 403, 420, 420, 420, 430, 437, 446, 545, 545, 587, 587, 590, 590, 692, 692, 702, 702, 780, 818, 846, 875, 875]}}, "density_of_states": {"bin_width_cm-1": 50, "percent_of_modes": [1, 11, 17, 10, 8, 8, 8, 6, 7, 1, 4, 3, 2, 3, 2, 1, 4, 3], "percent_imaginary": 2.1}, "mean_frequency_cm-1": null, "zero_point_energy_meV_per_atom": null, "vibrational_entropy_J_per_K_mol_atoms": null, "isochoric_heat_capacity_J_per_K_mol_atoms": null}, "structure": {"cell": {"a": 5.666, "c": 11.502}, "sites": [["Sr", "1a", 0, 0, 0], ["Sr", "2d", "1/3", "2/3", 0.2183], ["Sr", "2d", "1/3", "2/3", 0.5629], ["Nb", "2c", 0, 0, 0.321], ["Nb", "2d", "1/3", "2/3", 0.894], ["O", "3e", 0.5, 0, 0], ["O", "6i", 0.1656, 0.8344, 0.8062], ["O", "6i", 0.169, 0.831, 0.3917]], "relaxed_in": "r²SCAN", "starting_structure": "a guess, made by putting other elements into another crystal's structure, and relaxing or resizing it with learned potentials"}, "ground_state": {"method": "r²SCAN", "program": "our DFT code", "energy_above_hull_meV_per_atom": 15, "magnetic_order": "none"}, "notes_on_the_results": {"notes": ["There are imaginary modes at 4 of the 4 wavevectors that were calculated. The lowest calculated mode is 136i cm⁻¹ at A. It has 100% of its kinetic energy on O, and moves the atoms mostly perpendicular to c. O moves furthest. So the crystal would distort at 0 K, unless zero-point motion prevents it. Heat can make such a structure stable, which harmonic phonons can't show.", "The sums over the modes don't count as values, since they need every mode to be real. With every imaginary mode, which is 2.1% of all, taken as a real one of the same size, the sums over the zone give a mean frequency of 314 cm⁻¹, a zero-point energy of 58.4 meV per atom, and at 298 K an entropy of 24.5 and a heat capacity of 20.0 J/(K·mol of atoms). The lowest gap in the spectrum runs from 463 to 513 cm⁻¹.", "The remaining notes are on the crystal's structure and ground state.", "The crystal lies 15 meV per atom above another structure of this formula, a measured one (COD 8101224) in space group P-3c1."]}, "run_times": {"this_property": ["Our DFT code, r²SCAN single point (24 atoms, 72 k-points): 22 s on 4 vCPUs (AMD EPYC).", "Our DFT code, r²SCAN single point, 77 runs: from 13 s (24 atoms, 72 k-points) to 64 s (48 atoms, 36 k-points) on 16 vCPUs (AMD EPYC), summing to 42 min.", "Our DFT code, r²SCAN DFPT permittivity and Born charges with their ground state (24 atoms, 36 k-points, further k-points of its own for the field's response): 20 s on 16 vCPUs (AMD EPYC).", "phonopy, phonon spectrum and thermal properties from given force constants (24 atoms): 5 s on 4 vCPUs (AMD EPYC).", "phonopy, phonon density of states from given force constants (24 atoms): 3 s on 4 vCPUs (AMD EPYC).", "phonopy, phonon dispersion from given force constants (24 atoms): 2 s on 4 vCPUs (AMD EPYC).", "Together these used 11 vCPU-hours."]}}